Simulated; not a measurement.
{"step": "CH2CCH* → CHCCH* + H*", "face": "Cu(111)", "about": "Part of a network of reactions for the thermal atomic layer deposition of Cu on itself. The slab was cut from the crystal at rev-vdW-DF2's lattice (a = 3.608 Å), and is 6.2 Å thick, with its lowest 50% of atoms held. In rev-vdW-DF2's tests of this slab with Cl, CO and an adatom, a finer k-mesh than the energies' moved an energy of adsorption by up to 0.02 eV (1.4%), a wider cell (where the site was the same) by 0.03 eV (2.2%), and more held layers by 0.04 eV (3.0%), where the percentages are of those energies' mean size.", "method": "Plane-wave PAW DFT in our DFT code. rev-vdW-DF2 made the structures and vibrations, from starts that learned potentials proposed, and r²SCAN+rVV10, optB88-vdW and RPBE are single points on those structures. optB88-vdW is close kin to rev-vdW-DF2, so their agreement shows little, and RPBE has no dispersion, so it binds large fragments too weakly. A star marks what is adsorbed. Each fragment is alone in its cell on a clean face, where a film that grows is crowded and rough. Energies are electronic, with no zero-point energy unless they say so. The slab is Cu64, with its lowest 32 atoms held, in a cell of 0.90 nm² by 22.5 Å, with a dipole correction. Its k-mesh is 2×2 shifted for structures and 4×4 shifted for energies, which are extrapolated from a Gaussian smearing of 0.2 eV. Each energy had a search for lower electronic states. rev-vdW-DF2's also tested for a magnet, and the other methods have spin only where it found one. Wavenumbers are with the slab held still, so by the reduced mass the stretch of a bond to one of its atoms is too low, by up to about half where that atom is much the lighter. Reactants and products are each at their lowest found, and apart, from runs that aren't among those timed here. Atoms count as bonded within 1.22 times the sum of their covalent radii plus 0.1 Å, and hollows of different stacking aren't told apart.", "search": "The learned potential PET-MAD began 18 scans and 40 guesses with the bonds half made, and refined the lowest, which it also tried at 24 other places. Another learned potential climbed from 32 copies of the lowest tops. DFT tried 3 of the lowest paths, and a lower one may exist. Moves between sites and conformers are taken to be faster than the step. One calculator jumped between all these structures, which is the likely cause of any warning on its trajectory's energy.", "known_errors": ["Against 15 barriers of small molecules on Ru, Rh, Ir and NiAl, derived from measurements (three are those of functionals that match molecular beams, one of them RPBE), the mean absolute error was 0.41 eV (46% of the mean size) in rev-vdW-DF2, 0.50 (55%) in r²SCAN+rVV10, 0.35 (39%) in optB88-vdW and 0.16 (18%) in RPBE. On average rev-vdW-DF2 put the 7 from the gas 0.56 eV (77%) too low, the 5 splittings on the surface 0.29 eV (31%) too low and the 3 recombinations 0.28 eV (22%) too high. In rev-vdW-DF2, 29 differences between them of over 0.2 eV (0.87 on average) were 58% off, and 86% had the right sign. So rev-vdW-DF2 missed our pass mark (0.2 eV and 25%, with differences under 50% off and 85% right in sign). RPBE met it. Trends between faces are barely tested. No measured case had a halogen, a precursor or a large ligand, or was on Mo or a silicide.", "A random 162 steps were searched again on PET-MAD alone, about three times as hard and from another seed. In rev-vdW-DF2 its top was over 0.1 eV lower (about 14% of a typical barrier) in 24, and that much higher in 11. Only 10 of the lower ones were converged saddles that lead to the products, and those were at most 0.5 eV lower.", "As a test of the program alone, VASP made r²SCAN+rVV10 single points on the same structures for 1099 steps of smaller fragments without spin. Its barriers differed from our DFT code's by a mean 0.004 eV (0.6% of their mean size), and by at most 0.03."], "outcome": "The top is a saddle that was converged on DFT's forces, with a negative curvature along its mode. DFT relaxations from its two sides gave the structures before and after it. Those could stop at 0.05 eV/Å, so either may be a shelf and no true minimum.", "top_above_the_reactants_eV": {"rev-vdW-DF2": 1.34, "r²SCAN+rVV10": 1.34, "optB88-vdW": 1.38, "RPBE": 1.44, "range": "0.10 eV, 7% of their mean size (0.04 eV without RPBE)"}, "reaction_energy_eV": {"rev-vdW-DF2": 0.58, "r²SCAN+rVV10": 0.45, "optB88-vdW": 0.6, "RPBE": 0.65, "range": "0.20 eV, 35% of their mean size (0.15 eV without RPBE)", "signs": "agree"}, "rates": {"about": "By transition-state theory, at kT/h over the highest in free energy of the top and the two sides, with no tunnelling, diffusion or count of equivalent paths. Where two fragments meet, a constant is per site, and is to be multiplied by both coverages. The adsorbate's atoms vibrate harmonically on a rigid slab, with imaginary modes and those under 50 cm⁻¹ raised to that, which understates the entropy of what is loosely bound.", "°C": [200, 300, 400], "forward": {"rev-vdW-DF2_zero_point_change_to_the_top_eV": -0.16, "rev-vdW-DF2_prefactor_over_the_top_at_300_°C_per_s": "3.9e+12", "log10_rate_constant_per_s": {"rev-vdW-DF2": [0.0, 2.3, 3.8], "r²SCAN+rVV10": [0.0, 2.3, 3.9], "optB88-vdW": [-0.4, 1.9, 3.6], "RPBE": [-1.0, 1.4, 3.1], "range": [1.0, 0.9, 0.8], "range_without_RPBE": [0.4, 0.4, 0.3]}}, "backward": {"rev-vdW-DF2_zero_point_change_to_the_top_eV": -0.05, "rev-vdW-DF2_prefactor_over_the_top_at_300_°C_per_s": "2.0e+13", "log10_rate_constant_per_s": {"rev-vdW-DF2": [5.6, 7.0, 8.0], "r²SCAN+rVV10": [4.3, 5.9, 7.1], "optB88-vdW": [5.5, 6.9, 7.9], "RPBE": [5.4, 6.8, 7.9], "range": [1.3, 1.1, 0.9], "range_without_RPBE": [1.3, 1.1, 0.9]}}}, "in_rev-vdW-DF2": {"apart": {"CH2CCH*": "C to 3 Cu (×2); C to 1 Cu", "CHCCH*": "C to 2 Cu (×3)", "H*": "H to 3 Cu"}, "along_the_path": {"before": {"eV_against_the_top_on_the_structures_mesh": -1.42, "parting_C4–H5_Å": 1.09, "bonded": "C to 3 Cu (×2); C to 1 Cu"}, "top": {"eV_against_the_top_on_the_structures_mesh": 0.0, "parting_C4–H5_Å": 1.75, "bonded": "C to 2 Cu (×3); H to 1 Cu"}, "after": {"eV_against_the_top_on_the_structures_mesh": -0.69, "parting_C4–H5_Å": 3.03, "bonded": "C to 2 Cu (×3); H to 3 Cu"}}, "at_the_top": {"bonds_to_the_slab_Å": {"C1–Cu(s)": [2.01, 2.15], "C3–Cu(s)": [2.24, 2.27], "C4–Cu(s)": [2.04, 2.21], "H5–Cu(s)": [1.59]}, "own_bonds_Å": {"C1–H2": 1.09, "C1–C3": 1.33, "C3–C4": 1.34, "C4–H6": 1.09}, "bader_charge_e": -0.64, "bader_charges_e": {"C1": -0.2, "H2": 0.09, "C3": -0.39, "C4": -0.18, "H5": -0.07, "H6": 0.1}, "work_function_eV": {"clean": 5.02, "with_it": 4.54}, "d_band_centre_of_the_bonded_atoms_when_clean_eV": -2.44, "largest_move_of_a_slab_atom_Å": 0.15, "wavenumbers_cm-1": "1067i 118 169 208 277 326 393 461 530 630 710 935 966 1078 1459 1706 3040 3070", "structure_Å": "C1 0.00 0.00 1.68; H2 0.74 0.36 2.39; C3 -0.61 -1.17 1.82; C4 -1.14 -2.40 1.75; H5 0.23 -3.41 1.31; H6 -1.82 -2.83 2.48; Cu(s) 0.65 -1.12 -0.04; Cu(s) -0.73 1.05 0.13; Cu(s) -2.06 -1.29 0.07; Cu(s) -0.76 -3.49 0.06"}}, "run_times": ["a search for a fragment's poses with the learned potential PET-MAD (70 atoms): 470 s on 16 vCPUs (Intel Xeon).", "a search for a step's saddles with the learned potential PET-MAD (70 atoms): 441 s on 16 vCPUs (AMD EPYC).", "rev-vdW-DF2 search for a saddle and its ends in our DFT code, with the learned potential PET-MAD choosing the steps (70 atoms): 2,226 s on 16 vCPUs (Intel Xeon).", "rev-vdW-DF2 relaxation of a slab in our DFT code (64 atoms): 33 s on 16 vCPUs (AMD EPYC).", "rev-vdW-DF2 single point on a slab in our DFT code, with a search for lower electronic states, 3 runs (64 to 70 atoms): 61 to 506 s each on 16 vCPUs (AMD EPYC, Intel Xeon).", "r²SCAN+rVV10 single point on a slab in our DFT code, with a search for lower electronic states, 2 runs (64 to 70 atoms): 156 to 161 s each on 16 vCPUs (AMD EPYC).", "optB88-vdW single point on a slab in our DFT code, with a search for lower electronic states, 2 runs (64 to 70 atoms): 51 to 65 s each on 16 vCPUs (AMD EPYC).", "RPBE single point on a slab in our DFT code, with a search for lower electronic states, 2 runs (64 to 70 atoms): 42 to 74 s each on 16 vCPUs (AMD EPYC, Intel Xeon).", "searches for saddles and their ends with a learned potential, and not DFT (70 atoms): 19 s on one shared H100.", "rev-vdW-DF2 force constants of an adsorbate by finite differences in our DFT code (70 atoms): 1,216 s on 16 vCPUs (Intel Xeon)."]}